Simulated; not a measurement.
{"formula": "NaI·2H2O", "space_group": "P-1", "property": "Seebeck coefficient against doping and temperature", "of": {"carriers": "electrons"}, "method": {"name": "Boltzmann equation at a constant relaxation time, on HSE06's bands with spin–orbit coupling, as our own script fitted them to its levels and r²SCAN's", "program": "The DFT code and BoltzTraP2 26.3.1", "known_error": "In our only tests with gaps over 1 eV in r²SCAN, on three oxides and TiCoSb, whose gaps reach 2.2 eV, it fell short of all 14 measured coefficients, typically by a third."}, "notes": ["BoltzTraP2 interpolated the bands from 224 k-points that symmetry leaves distinct, and misses further points near the edges by about 1 meV.", "Each mass is that of one parabolic band with as many electrons and the same conductivity or Seebeck coefficient.", "The values without an axis are for grains of all orientations side by side. In so low a symmetry the axes are the conductivity's principal ones, which are found anew at each doping and temperature.", "While one sign of carrier conducts, the coefficient depends on how the relaxation time changes with energy, and not on its length. The second set of values has scattering in proportion to the density of states, which in doped crystals missed measurements by more, nearly always falling short, and sometimes had the wrong sign.", "The highest power factor is sought among the dopings of 10¹⁷ to 10²¹ per cm³ that give the coefficient the carriers' own sign, and leave the Fermi level within 0.5 eV of the gap.", "Doping only moves the Fermi level in the static crystal's bands, which is crude at 10²¹ per cm³. Phonon drag and polarons are left out, and whether the crystal can be so doped or so heated isn't calculated.", "The remaining notes are on the crystal's structure and ground state.", "The gap in r²SCAN+rVV10 is typically 20 to 30% too narrow, by our tests.", "With spin–orbit coupling a gap in r²SCAN+rVV10 is usually too narrow, so it needn't be nearer the real one than the gap without."], "caution": "Some of these results are doubtful; see the notes after them.", "values": {"net_doping_per_cm3": [1e+18, 1e+19, 1e+20, 1e+21], "seebeck_coefficient_microvolt_per_K": {"300 K": [-372, -184, -54, null], "600 K": [-462, -267, -102, null], "900 K": [-515, -319, -141, null]}, "seebeck_coefficient_with_scattering_by_density_of_states_microvolt_per_K": {"300 K": [-322, -143, -33, null], "600 K": [-412, -220, -67, null], "900 K": [-464, -269, -98, null]}, "seebeck_coefficient_by_axis_microvolt_per_K": {"best conducting": {"300 K": [-372, -184, -55, null], "600 K": [-462, -268, -103, null], "900 K": [-516, -320, -142, null]}, "second": {"300 K": [-371, -184, -54, null], "600 K": [-461, -266, -101, null], "900 K": [-514, -318, -140, null]}, "third": {"300 K": [-371, -184, -54, null], "600 K": [-461, -267, -102, null], "900 K": [-515, -319, -140, null]}}, "conductivity_over_relaxation_time_1e18_per_ohm_m_s": {"300 K": [0.072, 0.71, 6.7, null], "600 K": [0.069, 0.69, 6.6, null], "900 K": [0.067, 0.67, 6.4, null]}, "conductivity_over_relaxation_time_by_axis_1e18_per_ohm_m_s": {"best conducting": {"300 K": [0.077, 0.77, 7.3, null], "600 K": [0.075, 0.75, 7.2, null], "900 K": [0.073, 0.73, 7.0, null]}, "second": {"300 K": [0.073, 0.72, 6.7, null], "600 K": [0.07, 0.7, 6.6, null], "900 K": [0.068, 0.67, 6.4, null]}, "third": {"300 K": [0.065, 0.65, 6.1, null], "600 K": [0.063, 0.63, 6.0, null], "900 K": [0.061, 0.61, 5.8, null]}}, "fermi_level_above_the_conduction_band_bottom_eV": {"300 K": [-0.04, 0.03, 0.19, null], "600 K": [-0.15, -0.02, 0.18, null], "900 K": [-0.27, -0.08, 0.16, null]}, "conductivity_mass_in_electron_masses": {"300 K": [0.39, 0.4, 0.42, null], "600 K": [0.41, 0.41, 0.43, null], "900 K": [0.42, 0.42, 0.44, null]}, "seebeck_mass_in_electron_masses": {"300 K": [0.39, 0.39, 0.4, null], "600 K": [0.39, 0.39, 0.4, null], "900 K": [0.39, 0.4, 0.4, null]}, "highest_power_factor_over_relaxation_time_1e10_W_per_m_K2_s": {"300 K": 2.6, "600 K": 7.1, "900 K": 13}, "doping_at_that_power_factor_per_cm3": {"300 K": 2e+19, "600 K": 6e+19, "900 K": 1e+20}, "seebeck_coefficient_at_that_power_factor_microvolt_per_K": {"300 K": -130, "600 K": -135, "900 K": -136}, "gap_of_these_bands_eV": 4.72}, "structure": {"cell": {"a": 5.857, "b": 7.066, "c": 7.076, "alpha": 109.6, "beta": 98.53, "gamma": 114.44}, "sites": [["Na", "2i", 0.1815, 0.3588, 0.0176], ["O", "2i", 0.2172, 0.7195, 0.2126], ["O", "2i", 0.3802, 0.5133, 0.7894], ["H", "2i", 0.2049, 0.7603, 0.3552], ["H", "2i", 0.2862, 0.3893, 0.6453], ["H", "2i", 0.34, 0.6322, 0.7825], ["H", "2i", 0.3861, 0.8458, 0.2298], ["I", "2i", 0.1318, 0.8768, 0.7223]], "relaxed_in": "r²SCAN+rVV10", "starting_structure": "a measured one from the Crystallography Open Database"}, "ground_state": {"method": "r²SCAN+rVV10", "program": "dft", "energy_above_hull_meV_per_atom": 0, "magnetic_order": "none"}, "notes_on_the_results": {"notes": ["The bands are r²SCAN's, corrected by a fit to HSE06's own levels at 55 k-points. Near the edges the fit misses a point that is left out of it by about 1 meV, on average.", "The bands have a gap of 4.72 eV, against a gap of 4.20 eV in r²SCAN with spin–orbit coupling.", "Within 0.3 eV of their bottom, the conduction bands have minima at Γ (one valley).", "A null Seebeck coefficient at one doping is where the Fermi level would lie over 0.5 eV beyond the gap, which wasn't calculated."]}, "run_times": {"this_property": ["r²SCAN single point (16 atoms, 48 k-points): 12 s on 4 vCPUs (AMD EPYC).", "r²SCAN single point (16 atoms, 180 k-points): 13 s on 16 vCPUs (AMD EPYC).", "r²SCAN single point with band energies, 2 runs (16 atoms, 48 k-points): 5 s (bands at 60 k-points) and 9 s (bands at 180 k-points) on 16 vCPUs (AMD EPYC).", "r²SCAN+SOC single point with band energies, 5 runs (16 atoms, 48 k-points): from 11 s (bands at 10 k-points) to 22 s (bands at 91 k-points) on 16 vCPUs (AMD EPYC), summing to 89 s.", "Gaussian-process model of a hybrid's correction to the bands, 3 runs: 2 s each on 4 vCPUs (AMD EPYC), summing to 6 s.", "HSE06+SOC single point with band energies, 2 runs (16 atoms, 18 k-points, light settings): 72 s (bands at 20 k-points) and 80 s (bands at 25 k-points) on 16 vCPUs (AMD EPYC).", "BoltzTraP2, band interpolation and Boltzmann transport (16 atoms, 6 bands, 224 irreducible k-points): 8 s on 4 vCPUs (AMD EPYC).", "BoltzTraP2, band interpolation and search for valleys (16 atoms, 6 bands, 224 irreducible k-points): 5 s on 4 vCPUs (AMD EPYC).", "Together these used 74 vCPU-minutes."]}}